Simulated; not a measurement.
{"series": "Responses to fields and strains: Fluorite oxides with 4 Y on cation sites, 2 Si on cation sites and 2 anion vacancies, in a cell of 32 formula units, stress-free", "what_changes": "the host", "about": "These values are gathered from the members' own records, and the series may have further members that aren't given here. A pair of members is compared in the methods that have both. The methods disagree on it if two put it in opposite orders, each by more than any stated margin, and it's otherwise too close to tell if one is within that margin. Signs are counted likewise. A percentage is null where the mean size is within the margin. Agreement between methods doesn't show that they're right.", "quantities": [{"quantity": "the polar phase's mean static permittivity", "methods_and_checks": ["DFT, for one domain at 0 K, from structures that the learned potential PET-MAD proposed. Each functional has its own relaxations. Against measurements, the static permittivity of stress-free cells in r²SCAN+rVV10 had errors of −31 to +145% (8 values) in HfO2 and its alloys and −11 to +27% (6 values) in ZrO2 and its alloys."], "members": [{"member": "HfO2", "note": "In r²SCAN+rVV10, r²SCAN, PBEsol and HSE06 the polar cell lies 26 to 41% of the way from the pure phase to the tetragonal phase, so its piezoelectric constants can be far from an undistorted one's.", "r²SCAN+rVV10": 25.8, "r²SCAN": 30.9, "PBEsol": 27.4, "LDA": 24.6, "HSE06": 30.7}, {"member": "ZrO2", "note": "In LDA the polar cell lies 30% of the way from the pure phase to the tetragonal phase, so its piezoelectric constants can be far from an undistorted one's.", "r²SCAN+rVV10": 30.4, "r²SCAN": 29.5, "PBEsol": 31.7, "LDA": 31.6}], "agreement": {"margin": 0.3, "all methods": {"on_each_member's_sign": {"agree": 2, "disagree": 0}, "on_each_pair's_order": {"agree": 0, "disagree": 1}}, "r²SCAN against r²SCAN+rVV10": {"on_each_member's_sign": {"agree": 2, "disagree": 0}, "on_each_pair's_order": {"agree": 0, "disagree": 1}, "mean_difference": 2.1, "mean_absolute_difference_as_percent_of_the_mean_size": 10.7, "mean_absolute_difference_in_changes_between_members_as_percent_of_their_mean_size": 130.4}, "PBEsol against r²SCAN+rVV10": {"on_each_member's_sign": {"agree": 2, "disagree": 0}, "on_each_pair's_order": {"agree": 1, "disagree": 0}, "mean_difference": 1.45, "mean_absolute_difference_as_percent_of_the_mean_size": 5.2, "mean_absolute_difference_in_changes_between_members_as_percent_of_their_mean_size": 6.5}, "LDA against r²SCAN+rVV10": {"on_each_member's_sign": {"agree": 2, "disagree": 0}, "on_each_pair's_order": {"agree": 1, "disagree": 0}, "mean_difference": 0.0, "mean_absolute_difference_as_percent_of_the_mean_size": 4.3, "mean_absolute_difference_in_changes_between_members_as_percent_of_their_mean_size": 52.2}}}, {"quantity": "the polar phase's e33, in C/m²", "methods_and_checks": ["DFT, for one domain at 0 K, from structures that the learned potential PET-MAD proposed. Each functional has its own relaxations. Signs are for an axis along the polarisation, as counted from the fluorite structure. This quantity wasn't checked against measurements in HfO2 or ZrO2."], "members": [{"member": "HfO2", "note": "In r²SCAN+rVV10, r²SCAN, PBEsol and HSE06 the polar cell lies 26 to 41% of the way from the pure phase to the tetragonal phase, so its piezoelectric constants can be far from an undistorted one's.", "r²SCAN": -2.37, "PBEsol": -1.66, "LDA": -1.41, "HSE06": -1.41}, {"member": "ZrO2", "note": "In LDA the polar cell lies 30% of the way from the pure phase to the tetragonal phase, so its piezoelectric constants can be far from an undistorted one's.", "r²SCAN": -0.79, "PBEsol": -0.61, "LDA": -0.55}]}, {"quantity": "the polar phase's d33 with its plane clamped, in pm/V", "methods_and_checks": ["DFT, for one domain at 0 K, from structures that the learned potential PET-MAD proposed. Each functional has its own relaxations. Signs are for an axis along the polarisation, as counted from the fluorite structure. This quantity wasn't checked against measurements in HfO2 or ZrO2."], "members": [{"member": "HfO2", "note": "In r²SCAN+rVV10, r²SCAN, PBEsol and HSE06 the polar cell lies 26 to 41% of the way from the pure phase to the tetragonal phase, so its piezoelectric constants can be far from an undistorted one's.", "r²SCAN": -7.99, "PBEsol": -5.36, "LDA": -4.2, "HSE06": -4.34}, {"member": "ZrO2", "note": "In LDA the polar cell lies 30% of the way from the pure phase to the tetragonal phase, so its piezoelectric constants can be far from an undistorted one's.", "r²SCAN": -2.41, "PBEsol": -1.95, "LDA": -1.25}]}, {"quantity": "the tetragonal phase's mean static permittivity", "methods_and_checks": ["DFT, for one domain at 0 K, from structures that the learned potential PET-MAD proposed. Each functional has its own relaxations. Against measurements, the static permittivity of stress-free cells in r²SCAN+rVV10 had errors of −31 to +145% (8 values) in HfO2 and its alloys and −11 to +27% (6 values) in ZrO2 and its alloys."], "members": [{"member": "HfO2", "note": "In every method the tetragonal cell has distorted with the cell's own period, and only 51 to 72% of the Hf and Zr that could have eight bonds keep them. That can halve its permittivity. In r²SCAN+rVV10 the tetragonal cell would deform if it were wholly free, so its permittivity is only that of a held cell. The other methods weren't tested for that.", "PBEsol": 29.8, "LDA": 27.9, "HSE06": 28.2}, {"member": "ZrO2", "note": "In every method the tetragonal cell has distorted with the cell's own period, and only 36 to 77% of the Hf and Zr that could have eight bonds keep them. That can halve its permittivity. The tetragonal phase's atoms moved further after its cell was relaxed, which leaves a stress of 1.6 GPa in r²SCAN.", "r²SCAN+rVV10": 30.7, "r²SCAN": 29.5, "PBEsol": 33.1, "LDA": 29.4, "HSE06": 29.1}]}, {"quantity": "the monoclinic phase's mean static permittivity", "methods_and_checks": ["DFT, for one domain at 0 K, from structures that the learned potential PET-MAD proposed. Each functional has its own relaxations. Against measurements, the static permittivity of stress-free cells in r²SCAN+rVV10 had errors of −31 to +145% (8 values) in HfO2 and its alloys and −11 to +27% (6 values) in ZrO2 and its alloys."], "members": [{"member": "HfO2", "r²SCAN+rVV10": 16.3, "r²SCAN": 16.7, "PBEsol": 17.2, "LDA": 16.4, "HSE06": 16.2}, {"member": "ZrO2", "note": "In r²SCAN+rVV10, r²SCAN, LDA and HSE06 the monoclinic cell lies 26 to 32% of the way from the pure phase to the tetragonal phase, so its permittivity can be far from an undistorted one's.", "r²SCAN+rVV10": 19.3, "r²SCAN": 18.8, "PBEsol": 20.1, "LDA": 18.6, "HSE06": 18.0}], "agreement": {"margin": 0.2, "all methods": {"on_each_member's_sign": {"agree": 2, "disagree": 0}, "on_each_pair's_order": {"agree": 1, "disagree": 0}}, "r²SCAN against r²SCAN+rVV10": {"on_each_member's_sign": {"agree": 2, "disagree": 0}, "on_each_pair's_order": {"agree": 1, "disagree": 0}, "mean_difference": -0.05, "mean_absolute_difference_as_percent_of_the_mean_size": 2.5, "mean_absolute_difference_in_changes_between_members_as_percent_of_their_mean_size": 30.0}, "PBEsol against r²SCAN+rVV10": {"on_each_member's_sign": {"agree": 2, "disagree": 0}, "on_each_pair's_order": {"agree": 1, "disagree": 0}, "mean_difference": 0.85, "mean_absolute_difference_in_changes_between_members_as_percent_of_their_mean_size": 3.3}, "LDA against r²SCAN+rVV10": {"on_each_member's_sign": {"agree": 2, "disagree": 0}, "on_each_pair's_order": {"agree": 1, "disagree": 0}, "mean_difference": -0.3, "mean_absolute_difference_as_percent_of_the_mean_size": 2.2, "mean_absolute_difference_in_changes_between_members_as_percent_of_their_mean_size": 26.7}, "HSE06 against r²SCAN+rVV10": {"on_each_member's_sign": {"agree": 2, "disagree": 0}, "on_each_pair's_order": {"agree": 1, "disagree": 0}, "mean_difference": -0.7, "mean_absolute_difference_as_percent_of_the_mean_size": 3.9, "mean_absolute_difference_in_changes_between_members_as_percent_of_their_mean_size": 40.0}}}]}